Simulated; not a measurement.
{"formula": "RbKNa2I4", "space_group": "P2/m", "property": "band gap", "method": {"name": "HSE06, without phonons or spin–orbit coupling, but for the values that name the coupling", "program": "dft"}, "notes": ["The change that spin–orbit coupling makes to the gap is from HSE06 made self-consistent with it."], "structure": {"cell": {"a": 8.238, "b": 4.749, "c": 8.414, "beta": 109}, "sites": [["Rb", "1a", 0, 0, 0], ["K", "1e", 0.5, 0.5, 0], ["Na", "1f", 0, 0.5, 0.5], ["Na", "1g", 0.5, 0, 0.5], ["I", "2m", 0.2459, 0, 0.7221], ["I", "2n", 0.2659, 0.5, 0.282]], "relaxed_in": "r²SCAN+rVV10", "starting_structure": "a calculated one from the Alexandria database"}, "values": {"band_gap_eV": 4.78, "gap_type": "direct", "valence_top_at": "Γ", "conduction_bottom_at": "Γ", "least_direct_gap_eV": 4.78, "band_gap_with_spin_orbit_eV": 4.43, "least_direct_gap_with_spin_orbit_eV": 4.43}, "ground_state": {"method": "r²SCAN+rVV10", "program": "dft", "energy_above_hull_meV_per_atom": 16, "band_gap_eV": 4.37, "band_gap_with_spin_orbit_eV": 4.05, "magnetic_order": "none"}, "notes_on_the_results": {"on_the_method": {"known_error": "In our tests on ten ionic halides to which it gave 4 to 6 eV, HSE06 was 1.1 to 2.6 eV narrower than the measured band gap."}}, "run_times": {"this_property": ["HSE06 single point, 2 runs (8 atoms): 4 s (12 k-points) and 8 s (16 k-points) on 16 vCPUs.", "HSE06+SOC single point (8 atoms, 12 k-points): 16 s on 16 vCPUs (AMD EPYC).", "Together these used 7.5 vCPU-minutes."]}}